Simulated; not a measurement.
{"material": "an amorphous solid of 11.0% Si, 89.0% Te by atoms", "nominal_atomic_percent": {"Si": 11.0, "Te": 89.0}, "how_its_cells_were_made": "A learned potential (a NEP) cooled 6 melts of about 100 atoms (starting temperature 1200 K) at 0.7 K/ps, under 0.3 GPa, and another, PET-MAD, annealed them. VASP, in r²SCAN+rVV10 without spin, then relaxed each glass's atoms and volume at 0 K. The melts were cooled under a load, which was chosen to bring six trial glasses near their measured densities. So fast a quench leaves more disorder than a real glass has, and the composition may really crystallise or unmix.", "cell": "Number 5 of 6. One cell's values scatter about the glass's.", "atoms_in_the_cell": {"Si": 11, "Te": 89}, "structure": {"method": "A learned potential's quench, last relaxed in r²SCAN+rVV10 by our DFT code.", "cubic_cell_side_angstrom": 15.423, "positions_angstrom": {"Si": [[8.15, 7.23, 7.47], [7.13, 7.55, 0.55], [9.03, 8.74, 13.18], [10.71, 13.51, 4.53], [11.66, 0.95, 15.35], [10.93, 0.96, 2.17], [2.96, 11.08, 5.19], [5.79, 9.59, 7.66], [4.8, 1.7, 0.77], [0.22, 8.43, 8.72], [7.9, 7.47, 9.84]], "Te": [[3.38, 15.08, 12.71], [4.52, 12.51, 3.83], [13.12, 3.91, 3.53], [0.54, 0.98, 9.41], [12.68, 10.68, 2.7], [13.44, 14.57, 8.28], [0.95, 7.6, 14.59], [9.96, 4.5, 9.55], [6.72, 0.64, 4.46], [9.33, 13.74, 12.93], [2.33, 14.45, 8.68], [3.01, 12.65, 11.47], [0.14, 1.18, 5.96], [4.67, 7.74, 15.32], [5.18, 3.59, 7.57], [1.21, 4.27, 3.13], [0.31, 12.24, 8.22], [12.14, 7.48, 8.34], [10.75, 10.03, 14.54], [12.78, 9.86, 12.61], [12.17, 11.62, 5.4], [10.45, 3.07, 3.5], [4.94, 15.09, 6.31], [7.89, 10.01, 0.75], [6.01, 3.11, 14.49], [0.74, 3.69, 6.88], [12.91, 7.32, 1.15], [8.25, 3.06, 0.76], [9.61, 9.21, 6.63], [14.85, 14.01, 0.85], [2.1, 9.08, 10.21], [12.49, 14.93, 3.45], [9.99, 8.49, 10.87], [6.94, 10.1, 13.4], [6.14, 14.47, 13.16], [4.77, 1.16, 8.81], [2.49, 15.14, 3.5], [3.18, 11.32, 14.01], [3.71, 11.01, 7.62], [14.05, 1.56, 15.13], [7.2, 6.25, 2.66], [3.08, 3.86, 5.36], [8.05, 0.73, 9.83], [13.36, 3.38, 9.23], [11.71, 1.43, 8.16], [0.1, 7.73, 1.84], [9.56, 9.41, 3.39], [9.96, 2.3, 14.0], [8.92, 12.81, 2.94], [8.63, 6.47, 14.25], [0.39, 1.61, 3.13], [7.45, 5.08, 10.56], [5.94, 9.04, 10.17], [11.56, 13.95, 14.6], [2.37, 1.87, 15.42], [9.54, 14.54, 6.52], [2.32, 14.21, 0.85], [12.52, 6.37, 5.72], [7.6, 11.14, 6.83], [1.66, 6.49, 11.44], [11.1, 12.93, 8.22], [5.38, 14.69, 0.77], [1.21, 7.52, 6.55], [13.64, 9.95, 8.38], [15.2, 12.8, 11.58], [8.6, 0.02, 1.78], [0.56, 11.94, 5.37], [2.41, 4.65, 14.73], [3.71, 5.76, 1.67], [13.68, 5.17, 13.16], [14.55, 6.54, 10.0], [9.96, 6.81, 2.78], [10.52, 0.04, 10.95], [4.33, 10.31, 1.91], [6.86, 13.77, 10.46], [3.53, 2.89, 11.22], [13.33, 4.46, 0.66], [15.19, 0.11, 12.01], [14.43, 8.19, 4.97], [9.18, 5.06, 6.79], [0.75, 3.67, 12.32], [3.04, 8.85, 3.98], [12.02, 3.33, 11.87], [5.56, 2.78, 3.01], [12.39, 12.31, 11.35], [5.87, 7.4, 6.4], [3.6, 5.15, 9.58], [0.62, 10.31, 13.91], [15.28, 11.46, 2.1]]}}, "density": {"method": "The volume that VASP's r²SCAN+rVV10 gave after the learned potential's quench.", "known_error": "It was about 4% under the measured density in 32 chalcogenide glasses and films.", "g_per_cm3": 5.28}, "thermal_conductivity": {"method": "Calculated by the harmonic theory of Allen and Feldman, in r²SCAN+rVV10 without spin, by our plane-wave PAW DFT code. That relaxed the cell's atoms again at its volume, to 0.003 eV/Å, and found its force constants by perturbation theory, at 300 eV and Γ. They were interpolated to 4×4×4 wavevectors. The long-ranged forces of the Born charges are left out in this cell, where the filled and empty levels at that k-point, which may be a defect's, lie within 0.5 eV, and the levels there are smeared by 0.05 eV. A mode's diffusivity sums its couplings to the others by the heat flux, and we gave that sum's delta function a Gaussian's standard deviation of 0.27 meV, which is four spacings of the lower half of the modes. The modes have Bose–Einstein statistics, and the structure is frozen at every temperature. Anharmonicity, the long free paths of sound waves, any electrons' heat and a film's interfaces are left out.", "known_error": "It usually reads low, and it failed its check on changes. For about 35 chalcogenide glasses and films at room temperature, it gave a median of about 0.75 of the measured value, and 0.6 to 1.15 for eight in ten. Most bulk selenides read about 0.7, as did Ge₂Sb₂Te₅, the best-measured film, while one laboratory's films and two Te-rich glasses mostly read high. It followed the changes among bulk Ge–Ga–Se glasses, but among like tellurides it did worse than assuming none. Other temperatures are unchecked, and many such glasses soften or crystallise below 600 K.", "cautions": ["Some of these results are doubtful; see the notes after them."], "at_300_k_w_per_m_k": 0.131, "along_x_y_and_z_at_300_k_w_per_m_k": [0.131, 0.115, 0.146], "by_temperature_w_per_m_k": {"100 K": 0.124, "150 K": 0.128, "200 K": 0.13, "250 K": 0.13, "300 K": 0.131, "400 K": 0.131, "500 K": 0.131, "600 K": 0.131}, "notes_on_the_results": {"cautions": ["In this cell, some interpolated modes away from Γ are imaginary, and are left out."]}}, "run_times": ["r²SCAN+rVV10 relaxation, perturbation theory and Allen–Feldman sums in our DFT code (100 atoms): 3,143 s on 16 vCPUs (AMD EPYC)."]}